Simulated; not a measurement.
{"formula": "YFeGe", "space_group": "I4/mmm", "property": "optical response and colour of a metal", "method": {"name": "r²SCAN", "program": "dft", "known_error": "In our tests on 21 metals, its reflectance near 633 nm missed the measured one by 4 percentage points in the median, but by 19 to 28 in copper, TiN and AuAl₂, and in an earlier test by 38 in VN."}, "notes": ["The spectrum is that of independent particles, without local fields or spin–orbit coupling. The free electrons' damping isn't calculated, but taken as 0.1 eV. The transitions between bands are smeared by 0.1 eV, and their lifetimes, which would smooth peaks and dips, are left out.", "A reflectance is a flat surface's at normal incidence, and the colour is that of its mirror reflection in daylight. They and ε are means over polarisations. The film is free-standing and has that mean ε, and the sunlight is AM1.5G. The sphere is far smaller than the wavelength, and a value for a range is a mean over photon energy. The dip is the lowest clear local minimum from 390 to 750 nm, and its place is only rough.", "These are the figures of the magnetic order that is given, and can change much with that order. The plasma energy and colour can be far off if the moments are false.", "The lowest plasmon is taken as the first energy at which ε₁ rises through zero with an ε₂ under 2, or under 5 if that zero is sharp. The strongest peak of energy loss can lie far higher. Over 8 eV ε₁ often grazes zero, so the plasmon can be many eV wide, and another zero could have counted. Its energy hasn't been tested against measurement.", "The remaining notes are on the crystal's structure and ground state.", "r²SCAN puts the magnetic metals Cr, Fe and Co too low in energy beside many of their compounds, so one that has been made can seem unstable, most of all where that element is among its competing phases.", "r²SCAN can give a metal moments that are too large, or that the real one lacks, and can choose the wrong order."], "structure": {"cell": {"a": 3.951, "c": 14.582}, "sites": [["Y", "4e", 0, 0, 0.1675], ["Fe", "4c", 0, 0.5, 0], ["Ge", "4e", 0, 0, 0.3889]], "relaxed_in": "r²SCAN", "starting_structure": "a calculated one from the Alexandria database"}, "values": {"unscreened_plasma_energy_of_free_electrons_eV": 2.9, "least_unscreened_plasma_energy_over_polarisations_eV": 2.49, "polarisation_of_plasmon_and_onset": "across c", "lowest_plasmon_eV": 15.94, "interband_onset_eV": null, "reflectance_percent": {"450 nm": 39, "550 nm": 42, "633 nm": 44, "650 nm": 45}, "permittivity_at_633_nm": {"ε1": 2.3, "ε2": 13}, "dip_in_reflectance": {"wavelength_nm": 430, "reflectance_percent": 38}, "interband_ε2": {"0.5 eV": 32, "0.75 eV": 33, "1 eV": 29, "1.25 eV": 23, "1.5 eV": 19, "2 eV": 13, "3 eV": 11, "5 eV": 8.5}, "colour_CIELAB": {"L*": 71, "a*": -1, "b*": 3, "C*": 3}, "sunlight_absorbed_by_an_opaque_piece_percent": 51, "daylight_through_a_10_nm_film_percent": 33, "width_of_hyperbolic_range_eV": 0.0, "absorption_of_a_small_sphere_in_water_um2_per_um3": {"400 to 700 nm": 17, "700 to 1350 nm": 6.6}, "mean_interband_ε2_from_800_to_2500_nm": 27}, "ground_state": {"method": "r²SCAN", "program": "dft", "energy_above_hull_meV_per_atom": 125, "magnetic_order": "ferromagnetic"}, "notes_on_the_results": {"notes": ["The free electrons' plasma energy is 2.90 eV (3.1 across c and 2.5 along c). The plasmon is given for light polarised across c, where the crystal conducts best. That polarisation's ε₁ first rises through zero at 0.60 eV, but with an ε₂ of 34 that is too damped to count as a plasmon. The lowest zero that is sharp, or has little loss, is the plasmon at 15.94 eV.", "For light polarised across c, the ε₂ of the transitions between bands is already over 1 at 0.3 eV, the lowest energy that is looked at, so no onset is given. A clear window, in which it stays under 1 just above the plasmon, is looked for only where the plasmon lies under 5 eV.", "At 633 nm, depending on the polarisation, it reflects 46% across c and 39% along c, a contrast of 7 points.", "The absorption of a small sphere of it in water has no strong, clear peak between 0.5 and 5 eV, but rises to 51 μm² per μm³ by 5 eV. The sphere's plasmon needs ε₁ near −3.5 and a small ε₂.", "From 4.88 eV to 5.55 eV, ε₁ is negative for one polarisation and positive for another, and that is the widest of several such stretches. But to count as hyperbolic it has to be larger in size than ε₂ in both, and no such range is 0.05 eV wide. Within that stretch it comes nearest at 5.08 eV, where ε is 1.3 + 8.0i across c and −1.6 + 9.0i along c.", "The remaining notes are on the crystal's structure and ground state.", "Another structure of this formula, one built by analogy with a form of ScFeGe, in space group P-62m, lies 18 meV per atom below the crystal."]}, "run_times": {"this_property": ["r²SCAN single point with independent-particle optics (6 atoms, 800 k-points, 400-point k-mesh for the optics, 98 bands, k·p interpolation between the k-points, spin-polarised): 1.9 min on 4 vCPUs (Intel Xeon)."]}}